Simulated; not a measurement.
{"formula": "La2Fe2B2C", "space_group": "C2/m", "property": "magnetocrystalline anisotropy and orbital moments", "method": {"name": "r²SCAN with spin–orbit coupling, in the projected form, by second variation, summed by tetrahedra", "program": "dft", "known_error": "On 20 ferromagnetic metals in our tests, given their measured structures and orders, it had the measured easy direction for 16 and the anisotropy constant within a factor of two for 10, but another order can reverse its sign. r²SCAN has no unique form for spins that can tilt. On 60 random magnets with small cells, in the DFT code but with smearing, older PAW data and coarser k-meshes, the spin–orbit part in its multicollinear form, which we trust less, differed from the projected form's by a median of 21%, and had the other sign for 6. In the projected form, second variation came within 10% of self-consistent runs for 56 of the 58 of those that had both."}, "notes": ["The anisotropy is for 0 K, and includes the dipolar energy. We haven't tested the orbital moments against measurements.", "The remaining notes are on the crystal's structure and ground state.", "r²SCAN puts the magnetic metals Cr, Fe and Co too low in energy beside many of their compounds, so one that has been made can seem unstable, most of all where that element is among its competing phases.", "r²SCAN can give a metal moments that are too large, or that the real one lacks, and can choose the wrong order."], "values": {"anisotropy_constant_MJ_per_m3": 0.026, "anisotropy_energy_meV_per_magnetic_atom": 0.0088, "easy_axis": "[0.83 0 1]", "hard_axis": "[1 0 −4]", "direction_is_clear_of_the_k_point_error": false, "orbital_moments_μB": {"spins along [0.83 0 1]": {"Fe": 0.02}, "spins along b": {"Fe": 0.034}}}, "structure": {"cell": {"a": 10.43, "b": 3.676, "c": 6.809, "beta": 124.35}, "sites": [["La", "4i", 0.4401, 0, 0.6849], ["Fe", "4i", 0.1971, 0, 0.0802], ["B", "4i", 0.2131, 0, 0.7987], ["C", "2a", 0, 0, 0]], "relaxed_in": "r²SCAN", "starting_structure": "a calculated one from the Alexandria database"}, "ground_state": {"method": "r²SCAN", "program": "dft", "energy_above_hull_meV_per_atom": 106, "magnetic_order": "antiferromagnetic"}, "notes_on_the_results": {"notes": ["In the calculated order, spins are parallel out to 2.67 Å, and opposed in all of the Fe–Fe pairs at 3.61 Å and in none at 3.68 Å. The real crystal's pattern can be another.", "Spin–orbit coupling is added to the collinear state by second variation. In r²SCAN the spin moments within atomic spheres are Fe ±1.08, B ±0.10 μB.", "The easiest direction comes out as [0.83 0 1]. Spins along b cost 0.0088 meV per magnetic atom more, and along [1 0 −4], the hardest, 0.0747. The barrier between the first two is K = 0.026 MJ/m³, to within about 0.088 from the k-points and how they are summed. K is too near its error, so which direction is easier isn't settled.", "In meV per magnetic atom, the energy along b less that along [0.83 0 1] is made of +0.074 from spin–orbit coupling in second variation with smearing, −0.059 from removing the smearing and −0.006 from the dipolar fields between the atoms (without a sample's shape). Half the change in each element's spin–orbit energy is La −0.019, Fe +0.091, B +0.000, C +0.000. That splits what two elements cause together equally between them, and would add up to the first part if second order were exact. The shares leave out what removing the smearing adds, so they are at best a rough guide to which element causes the anisotropy.", "Orbital moments are means over a site's atoms, projected on orthogonalised (Löwdin) atomic orbitals, in second variation, and positive where parallel to the atom's spin.", "The dipolar part is summed over the spin density of the run without spin–orbit coupling. It leaves out each atom's field on itself, taking an atom to be all the points that lie nearest to it. With touching spheres as the atoms, it would be −0.0047 meV per magnetic atom, in place of −0.0063.", "In its projected form, r²SCAN sees the spin density only along the direction that is being tested, so a tilt of the spins away from that direction has no exchange field.", "The finest k-mesh has 6,075 points. The directions' energies are summed on it by tetrahedra, which have no smearing but converge more slowly with the k-mesh. The density, the spin and orbital moments and the elements' shares have a Gaussian smearing of 0.1 eV. The PAW data and the cutoff, of 561 eV, are the defaults of the DFT code."]}, "run_times": {"this_property": ["r²SCAN single point (14 atoms, 225 k-points, spin-polarised): 38 s on 8 vCPUs (Intel Xeon).", "NumPy and SciPy, dipolar sum over the spin density: 4 s on 8 vCPUs (Intel Xeon).", "r²SCAN single point with force-theorem magnetic anisotropy, continued from the converged state, 2 runs (14 atoms, 225 k-points, spin-polarised): 8.9 min (1,800-point k-mesh for the non-self-consistent bands) and 24 min (6,075-point k-mesh for the non-self-consistent bands) on 8 vCPUs (Intel Xeon).", "Together these used 4.5 vCPU-hours."]}}